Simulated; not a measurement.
{"formula": "RbNiPuSe3", "space_group": "P2_1/m", "property": "band gap", "method": {"name": "HSE06, without phonons or spin–orbit coupling", "program": "dft", "known_error": "In our tests HSE06 left no gap in two magnets that are measured to have one of about 1 eV or more."}, "notes": ["The calculation keeps the crystal's symmetry, so it could miss a gap that needs orbitals or charges to order, or atoms to pair.", "The remaining notes are on the crystal's structure and ground state.", "A partly filled 5f shell has several states in r²SCAN, and a calculation can end in one that is up to 0.1 eV per atom above the lowest, with another gap and another ranking of the magnetic orders.", "r²SCAN puts the filled 5f levels of plutonium too high and the empty ones too low, which can close a gap.", "Without a U, r²SCAN+rVV10 can turn an insulating sulfide or selenide with moments into a metal, as r²SCAN did GaV₄S₈ in our tests, though most such metals had no gap in HSE06 either.", "r²SCAN+rVV10 can give a metal moments that are too large, or that the real one lacks, and can choose the wrong order."], "caution": "Some of these results are doubtful; see the notes after them.", "values": {"band_gap_eV": 0.0}, "structure": {"cell": {"a": 9.277, "b": 4.131, "c": 9.503, "beta": 108.81}, "sites": [["Rb", "2e", 0.2012, 0.25, 0.2388], ["Ni", "2e", 0.0782, 0.25, 0.5874], ["Pu", "2e", 0.6762, 0.25, 0.1556], ["Se", "2e", 0.1169, 0.25, 0.8511], ["Se", "2e", 0.5374, 0.25, 0.8368], ["Se", "2e", 0.8114, 0.25, 0.4698]], "relaxed_in": "r²SCAN+rVV10", "starting_structure": "a calculated one from the Alexandria database"}, "ground_state": {"method": "r²SCAN+rVV10", "program": "dft", "energy_above_hull_meV_per_atom": 46, "band_gap_eV": 0.0, "band_gap_with_spin_orbit_eV": 0.0, "magnetic_order": "antiferromagnetic", "kind_of_order_is_decided_in_this_method": false}, "notes_on_the_results": {"notes": ["HSE06's state is the lower of two that were found with the d or f orbitals filled differently, by 3 meV per atom.", "The remaining notes are on the crystal's structure and ground state.", "The ground state's moments on plutonium are the spins alone, without the orbital moments that spin–orbit coupling brings. The real moments on plutonium, and their order, may be quite different, or they may vanish.", "The magnetic order is undecided, since the lowest states are too close to rank with confidence."]}, "run_times": {"this_property": ["HSE06 single point with band energies, 2 runs (24 atoms, 18 k-points, bands at 9 k-points, spin-polarised): 42 to 47 min each on 32 vCPUs (Intel Xeon).", "PBEsol+U single point, 6 runs (24 atoms, 6 k-points, spin-polarised): 68 s to 12 min each on 4 vCPUs (Intel Xeon), summing to 22 min.", "PBEsol+U search for the lowest filling of the orbitals (24 atoms, 6 k-points, spin-polarised, light settings): 5.3 min on 16 vCPUs (Intel Xeon).", "Together these used 51 vCPU-hours."]}}